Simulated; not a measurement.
{"formula": "Ag2MnAlTe4", "space_group": "I-4", "property": "magnetocrystalline anisotropy and orbital moments", "method": {"name": "r²SCAN with spin–orbit coupling, in the projected form, by second variation, summed by tetrahedra", "program": "dft", "known_error": "On 20 ferromagnetic metals in our tests, given their measured structures and orders, it had the measured easy direction for 16 and the anisotropy constant within a factor of two for 10, but another order can reverse its sign. r²SCAN has no unique form for spins that can tilt. On 60 random magnets with small cells, in the DFT code but with smearing, older PAW data and coarser k-meshes, the spin–orbit part in its multicollinear form, which we trust less, differed from the projected form's by a median of 21%, and had the other sign for 6. In the projected form, second variation came within 10% of self-consistent runs for 56 of the 58 of those that had both."}, "notes": ["The anisotropy is for 0 K, and includes the dipolar energy. We haven't tested the orbital moments against measurements.", "An element's sites are numbered as they come in the structure.", "The remaining notes are on the crystal's structure and ground state.", "r²SCAN+rVV10 can give a metal moments that are too large, or that the real one lacks, and can choose the wrong order."], "caution": "The crystal's structure or ground state is in some doubt; see the notes after the results.", "structure": {"cell": {"a": 6.258, "c": 12.381}, "sites": [["Ag", "2a", 0, 0, 0], ["Ag", "2c", 0, 0.5, 0.25], ["Mn", "2b", 0, 0, 0.5], ["Al", "2d", 0, 0.5, 0.75], ["Te", "8g", 0.2346, 0.2539, 0.6265]], "relaxed_in": "r²SCAN+rVV10", "starting_structure": "a calculated one from the Alexandria database"}, "values": {"anisotropy_constant_MJ_per_m3": -0.89, "anisotropy_energy_meV_per_magnetic_atom": -1.3, "easy_plane_at_right_angles_to": "c", "direction_is_clear_of_the_k_point_error": true, "spin_magnetisation_T": 0.19, "orbital_moments_μB": {"spins along c": {"Ag1": -0.003, "Ag2": -0.003, "Mn": 0.037, "Te": 0.029}, "spins along a": {"Ag1": -0.005, "Ag2": -0.004, "Mn": 0.047, "Te": 0.031}}}, "ground_state": {"method": "r²SCAN+rVV10", "program": "dft", "energy_above_hull_meV_per_atom": 51, "magnetic_order": "ferromagnetic"}, "notes_on_the_results": {"notes": ["Spin–orbit coupling is added to the collinear state by second variation. In r²SCAN the spin moments within atomic spheres are Ag1 −0.05, Ag2 −0.05, Mn 4.18, Al 0.03, Te −0.07 μB.", "The spins lie in the plane at right angles to c. Along c they cost 1.35 meV per magnetic atom more, so K = −0.89 MJ/m³, to within about 0.14 from the k-points and how they are summed.", "In meV per magnetic atom, the energy along a less that along c is made of −0.93 from spin–orbit coupling in second variation with smearing, −0.41 from removing the smearing and +0.00 from the dipolar fields between the atoms (without a sample's shape). Half the change in each element's spin–orbit energy is Ag +0.19, Mn +0.03, Al +0.00, Te −1.08. That splits what two elements cause together equally between them, and would add up to the first part if second order were exact.", "Orbital moments are means over a site's atoms, projected on orthogonalised (Löwdin) atomic orbitals, in second variation, and positive where parallel to the atom's spin.", "The anisotropy field 2|K|/M would be 11.6 T, but no field, magnetic hardness or energy product is given as a value where μ₀M is under 0.2 T.", "The dipolar part is summed over the spin density of the run without spin–orbit coupling. It leaves out each atom's field on itself, taking an atom to be all the points that lie nearest to it.", "In its projected form, r²SCAN sees the spin density only along the direction that is being tested, so a tilt of the spins away from that direction has no exchange field.", "The finest k-mesh has 3,969 points. The directions' energies are summed on it by tetrahedra, which have no smearing but converge more slowly with the k-mesh. The density, the spin and orbital moments and the elements' shares have a Gaussian smearing of 0.1 eV. The PAW data and the cutoff, of 528 eV, are the defaults of the DFT code.", "The remaining notes are on the crystal's structure and ground state.", "The Mn ions lie on a symmetry axis and, by a rough count from the net moment, may have their d level partly filled. Uniform strains that split it led to no clearly lower state, but no run started from a Jahn–Teller distortion that alternates from ion to ion. So r²SCAN+rVV10 could have missed a gap that needs such a distortion, or an order of the orbitals or charges."]}, "run_times": {"this_property": ["r²SCAN single point (8 atoms, 147 k-points, spin-polarised): 29 s on 4 vCPUs (Intel Xeon).", "NumPy and SciPy, dipolar sum over the spin density: 5 s on 4 vCPUs (Intel Xeon).", "r²SCAN single point with force-theorem magnetic anisotropy, continued from the converged state, 2 runs (8 atoms, 147 k-points, spin-polarised): 4.7 min (1,176-point k-mesh for the non-self-consistent bands) and 10 min (3,969-point k-mesh for the non-self-consistent bands) on 4 vCPUs (Intel Xeon).", "Together these used 63 vCPU-minutes."]}}